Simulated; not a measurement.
{"formula": "Ag4ZnAl2", "space_group": "R-3m", "property": "relaxed structure and formation energy", "method": {"name": "r²SCAN", "program": "dft", "known_error": "On alloys and other crystals with few anions or none in our tests, it missed measured formation enthalpies by 0.05 eV per atom and volumes by 1.5% on average. Its competing phases and elements may have used any of our builds. Put on one zero, their energies agreed within 0.13 meV per atom in nine of ten, but about one magnetic run in fifty ended in another state."}, "notes": ["A learned potential took the relaxation's first steps, and DFT finished it. No distortion of lower symmetry was looked for, except any that an order of spins or orbitals brings, so the crystal may be unstable against one.", "The hull is built from a list of measured and predicted phases of these elements, in the same method. Most of those were relaxed by a learned potential and then loosely by DFT, which in a few left the potential's cell as it was.", "In our tests the cohesive energies of 22 transition metals missed by 0.4 eV per atom on average, and a compound carries its elements' errors in proportion.", "The states at the Fermi level are averaged over about 0.1 eV.", "A label such as Ag1 counts that element's sites, in the structure's order.", "The formation energy is relative to fcc Ag, hcp Zn and fcc Al.", "Our list of phases has no other structure of this formula, so none was compared."], "values": {"formation_energy_eV_per_atom": 0.023, "energy_above_hull_meV_per_atom": 76, "cohesive_energy_eV_per_atom": 2.85, "band_gap_eV": 0.0, "states_at_fermi_level_per_eV_per_atom": 0.26, "unenhanced_sommerfeld_coefficient_mJ_per_K2_per_mol_of_atoms": 0.62, "density_g_per_cm3": 7.62, "volume_Å3_per_atom": 17.15, "magnetic_order": "none", "dimensions_of_bonding": 3, "is_polar": false, "nearest_neighbours_Å": {"Ag–Al": 2.63, "Ag–Zn": 2.73}, "neighbours": {"Ag1": "4 Al (1 at 2.63 and 3 at 2.72 Å), 1 Zn at 2.74 Å and 6 Ag (3 at 3.04 and 3 at 3.09 Å)", "Ag2": "4 Al (3 at 2.66 and 1 at 2.76 Å), 3 Zn at 2.73 Å and 3 Ag at 3.09 Å", "Zn": "8 Ag (6 at 2.73 and 2 at 2.74 Å) and 6 Al at 3.10 Å", "Al": "8 Ag at 2.63 to 2.76 Å and 3 Zn at 3.10 Å"}, "lowest_mixture_of_other_formulas": [{"formula": "Ag3Al", "space_group": "R3", "share_of_atoms": 0.429, "formation_energy_eV_per_atom": -0.064, "structure_is_from": "the Materials Project"}, {"formula": "AgAl", "space_group": "Pmmn", "share_of_atoms": 0.357, "formation_energy_eV_per_atom": -0.043, "structure_is_from": "Alexandria"}, {"formula": "AgZn2", "space_group": "Fd-3m", "share_of_atoms": 0.214, "formation_energy_eV_per_atom": -0.048, "structure_is_by_analogy": true}], "energy_above_that_mixture_meV_per_atom": 76}, "structure": {"cell": {"a": 4.405, "c": 21.431}, "sites": [["Ag", "6c", 0, 0, 0.128], ["Ag", "6c", 0, 0, 0.3796], ["Zn", "3a", 0, 0, 0], ["Al", "6c", 0, 0, 0.2506]], "relaxed_in": "r²SCAN", "before_relaxation": {"source": "a calculated one from the Alexandria database", "space_group": "R-3m", "cell": {"a": 4.46, "c": 21.569}, "sites": [["Ag", "6c", 0, 0, 0.1283], ["Ag", "6c", 0, 0, 0.38], ["Zn", "3a", 0, 0, 0], ["Al", "6c", 0, 0, 0.2503]]}}, "notes_on_the_results": {"notes": ["No lower state came from starting with parallel spins."]}, "run_times": {"relaxation_and_ground_state": ["The learned potential PET-MAD, first guess at the structure, which DFT may not use (7 atoms): 9 s on 4 vCPUs (Intel Xeon).", "r²SCAN single point, 5 runs (7 atoms): from 3 s (256 k-points, light settings) to 14 s (864 k-points) on 4 vCPUs, summing to 36 s.", "r²SCAN relaxation (7 atoms, 392 k-points, 4 steps): 7 s on 4 vCPUs (AMD EPYC).", "r²SCAN relaxation (7 atoms, 864 k-points, 7 steps): 11 s on 16 vCPUs (AMD EPYC).", "r²SCAN single point with band energies (7 atoms, 392 k-points, bands at 180 k-points): 10 s on 4 vCPUs (AMD EPYC).", "Together these used 7.1 vCPU-minutes."]}}